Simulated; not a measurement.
{"formula": "K3CeU2O9", "space_group": "P3m1", "property": "refractive index and optical absorption", "method": {"name": "r²SCAN+U by independent particles, moved to HSE06's gap, without excitons, local fields, phonons or spin–orbit coupling", "program": "dft", "known_error": "We have no test on magnets, and in our tests on 54 other crystals with direct gaps over 1.2 eV, it missed the refractive index measured below the gap by 3% on average."}, "notes": ["Spin–orbit coupling, which is left out, splits a partly filled f shell, and may change the gap and this spectrum markedly.", "The onsets share the error of HSE06's gap. We have no test on such magnets, and in our tests on four magnetic dioxides of actinides HSE06 missed the measured gap by 0.3 eV on average.", "The remaining notes are on the crystal's structure and ground state.", "The ground state's moments on uranium are the spins alone, without the orbital moments that spin–orbit coupling brings. The real moments on uranium, and their order, may be quite different, or they may vanish.", "In our tests on UO₂, CeO₂ and CeF₃, the gap in r²SCAN+U was about 1 to 3 eV too narrow (against the measured gaps in Chen and Kaltsoyannis, J. Phys. Chem. C 126, 11426, 2022; Lukens et al., Chemical Science, 2023; and Itoh et al., Journal of Luminescence, 2009).", "With spin–orbit coupling a gap in r²SCAN+U is usually too narrow, so it needn't be nearer the real one than the gap without.", "r²SCAN+U can choose the wrong magnetic order, or give one to a crystal that really has none.", "With a U, an order of the f orbitals can distort a crystal far more than it really does."], "caution": "The crystal's structure or ground state is in some doubt; see the notes after the results.", "structure": {"cell": {"a": 6.112, "c": 7.488}, "sites": [["K", "1a", 0, 0, 0], ["K", "1b", "1/3", "2/3", 0.3345], ["K", "1c", "2/3", "1/3", 0.6614], ["Ce", "1a", 0, 0, 0.4964], ["U", "1b", "1/3", "2/3", 0.8337], ["U", "1c", "2/3", "1/3", 0.1655], ["O", "3d", 0.174, 0.826, 0.6759], ["O", "3d", 0.4965, 0.5035, 0.9956], ["O", "3d", 0.8293, 0.1707, 0.3271]], "relaxed_in": "r²SCAN+U (U = 1 eV on Ce and 1 eV on uranium)", "starting_structure": "a calculated one from the Alexandria database"}, "values": {"refractive_index_at_long_wavelengths": 2.03, "electronic_permittivity": 4.11, "refractive_index_at_589_nm": 2.09, "birefringence_at_long_wavelengths": 0.001, "birefringence_at_589_nm": 0.001, "abbe_number": 21, "onset_of_direct_absorption_at_1_per_μm_eV": 4.24, "onset_above_band_gap_eV": 1.42, "onset_of_direct_absorption_at_10_per_μm_eV": 4.31, "direct_absorption_at_589_nm_per_μm": 0, "efficiency_of_an_ideal_solar_cell_0.5_μm_thick_by_direct_absorption_percent": 0.3}, "ground_state": {"method": "r²SCAN+U", "program": "dft", "energy_above_hull_meV_per_atom": 31, "magnetic_order": "ferromagnetic", "kind_of_order_is_decided_in_this_method": false}, "notes_on_the_results": {"notes": ["Every transition is moved up by 1.45 eV, which makes the least direct gap 2.85 eV, as in HSE06. The band gap in HSE06 is 2.83 eV, and without a phonon or the flip of a spin nothing is absorbed between the two.", "The transition across r²SCAN+U's least direct gap, at Γ, is forbidden or nearly so: its Kane energy 2|p|²/m is under 0.01 eV. The first transition at that point whose mean Kane energy is 1 eV or more lies 1.87 eV higher.", "Direct absorption that is under 1 per μm, but can still matter in a thick piece, begins at the least direct gap of 2.85 eV.", "The polarisations' onsets lie close together: their spread, from where one reaches 1 per μm to where all do, is 0.02 eV.", "Up to 10 eV, the mean ε₂, smoothed by 0.1 eV, has peaks of 3.4 at 5.0 eV, 4.7 at 6.8 eV and 2.9 at 9.2 eV.", "Sunlight (AM1.5G) offers 2.9 mA/cm² above the band gap of 2.83 eV, of which a film 500 nm thick on a mirror, with no reflection at its front, absorbs 0.1. With only the radiative loss of a perfect absorber with that gap, a film's efficiency would be 0.3%. That is as uncertain as the absorption near the edge.", "The shift exceeds the gap that it corrects, so the strength of the absorption near the edge is uncertain. Where that absorption is strong, the index is uncertain too, even at long wavelengths. In a magnet one shift for all transitions is crude, and those within an ion's own shell, which colour many such crystals, are missing. With uranium, spin–orbit coupling could lower the edge by anything from almost nothing to about 1.2 eV, and no value from this spectrum is corrected for that. If p, d or f levels of uranium form a band edge, spin–orbit coupling mixes them, which can brighten a weak or forbidden transition, though not one that parity forbids. r²SCAN+U misplaces the f levels of Ce and uranium, so the transitions from or to them are unreliable.", "The remaining notes are on the crystal's structure and ground state.", "The crystal's structure is within 0.1 Å of space group P-3m1.", "The crystal's relaxation began in space group P-3m1 with 15 atoms in the primitive cell, and didn't keep that symmetry.", "The magnetic order is undecided, since the lowest states are too close to rank with confidence."]}, "run_times": {"this_property": ["HSE06 single point with band energies, 2 runs (15 atoms, 36 k-points, bands at 3 k-points, spin-polarised): 2.9 to 3.4 min each on 16 vCPUs (Intel Xeon).", "PBEsol+U single point, 2 runs (15 atoms, 18 k-points, spin-polarised): 14 s each on 4 vCPUs (Intel Xeon).", "PBEsol+U search for the lowest filling of the orbitals (15 atoms, 18 k-points, spin-polarised, light settings): 77 s on 4 vCPUs (Intel Xeon).", "r²SCAN+U single point with independent-particle optics, 2 runs (15 atoms, 144 k-points, spin-polarised): 85 s (1 k-point for the optics, 57 empty bands) and 44 min (86 empty bands, k·p interpolation between the k-points) on 4 vCPUs (Intel Xeon).", "Together these used 4.8 vCPU-hours."]}}